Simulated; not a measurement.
{"material": "amorphous SiO₂/largely crystalline HfO₂ with an oxide layer of Ac", "family": "dipole layers between amorphous silica and largely crystalline hafnia", "design": {"dopant": "Ac", "codopant": null, "share": 50}, "added_cations_1e14_per_cm2": {"Ac": 7.26}, "method": "Learned potentials made this structure. NEP89 quenched the two films, and PET-MAD relaxed them, and then, with every mass set to 25 u, melted the middle of the stack at 5000 K, held it at 3200 K for 4.5 ps, cooled it to 1400 K in 9 ps and then to 100 K, and relaxed it. r²SCAN at 500 eV (PAW, Γ point, dipole correction) then relaxed it for up to 12 steps, towards 0.12 eV/Å. Atoms tagged 0 stayed where the potentials put them, and those tagged 2 moved as one body. The undoped stacks' and crystalline oxides' values were calculated beforehand in the DFT code, with the same PAW files. A threshold shift is the vacuum step of a blank, which is the same stack with a layer of HfO₂, less this stack's.", "check_against_measurements": "This method missed its check: for six elements, differences between mean shifts were 0.32 V off, where 0.25 was allowed and predicting no change gives 0.44. That supports a large change's direction, and not its size. The other quantities are unchecked. No measured shift was compared for Ac.", "limits": "There is no silicon channel, gate metal or fixed charge, and the layer was put at the interface by hand. The potentials have no explicit long-range electrostatics. PET-MAD's energies favour large dipoles more than r²SCAN's do, so it probably exaggerates differences between layers. The slab's free faces can set its gap. The melt's height is fixed by an assumed volume for each oxide, which the added thickness mostly repeats.", "note": "This is one small glass. Its step scatters from glass to glass by 0.6 to 1.2 V, depending on the layer, so only the mean of many is a prediction. A state's shares are as the DFT code divides it among the atoms, and another division would give other shares.", "zero_of_the_shifts": "The blank only adds HfO₂ to HfO₂, which should shift nothing, yet its vacuum step lies 0.26 ± 0.05 V from that of the stack with no layer, for an unknown cause. So the zero of these shifts is unsure by about that much, and those from the blank were mostly more negative than the measured ones.", "threshold_shift_of_all_cells_V": {"mean": -0.705, "standard_error": 0.076, "cells": 128, "mean_from_the_stack_with_no_layer": -0.44}, "r2SCAN": {"vacuum_step_hafnia_less_silica_eV": -0.444, "slab_gap_eV": 3.853, "highest_filled_state_shares": {"Si": 0.0, "O": 0.92, "Hf": 0.02, "Ac": 0.06}, "lowest_empty_state_shares": {"Si": 0.31, "O": 0.67, "Hf": 0.0, "Ac": 0.02}, "threshold_shift_V": -0.797, "largest_force_left_eV_per_angstrom": 0.088, "dopants": {"Ac": {"effective_coordination_number": 6.07, "oxygen_bond_angstrom": 2.548, "share_of_its_oxygens_on_Si": 0.38, "share_of_its_oxygens_on_Hf": 0.55}}, "Si_O_Si_bridges": 43, "oxygens_on_one_Si": 9, "O_O_bonds": 0}, "structure_from_the_learned_potentials": {"cell_angstrom": [10.5, 10.5, 30.0], "elements": "Si Si O O O O Si Si O Si Si Si O O Si O O O O O Si Si Si O Si Si O O Si Si O Si O O O O O Si Si O O O O O O O O O O O Si O Si O O O Si O O O Si O O O O O O O O Si Si O O O O O Hf Hf Hf O O O Hf O O O O O Hf O Hf O Hf O O O O Hf O O Hf O Hf Hf Hf O O Hf Hf O Hf O O O O O Hf O O O O O Hf Hf Hf O Hf O Hf O O O O O O Hf O O O O O Hf O Hf O O O Ac Ac O O Ac O Ac O Ac O Ac O O Ac Ac O O", "tags": "11101110100010000010101010011111000100001110011001001010010111100110010111211111121212222121212112221222111211222212111221212112221111222222112111111111111111111111", "positions_angstrom": [[1.305, 1.718, 13.236], [8.184, 1.019, 9.247], [1.996, 5.712, 9.66], [2.651, 1.291, 7.276], [5.628, 6.45, 12.282], [9.947, 8.993, 11.519], [5.241, 5.298, 11.213], [8.625, 1.405, 6.167], [8.264, 7.152, 12.484], [2.862, 2.906, 7.207], [1.826, 6.92, 8.56], [10.411, 3.842, 6.117], [3.627, 1.301, 15.752], [6.499, 3.457, 7.44], [7.624, 4.631, 7.484], [4.256, 3.054, 6.285], [7.015, 5.874, 6.66], [8.949, 10.359, 5.744], [6.667, 7.529, 14.529], [7.37, 8.236, 5.619], [0.079, 10.438, 11.073], [3.783, 0.12, 7.314], [3.297, 4.8, 9.722], [3.461, 9.398, 6.283], [8.366, 8.605, 11.73], [7.291, 8.768, 8.825], [8.755, 1.414, 7.81], [9.927, 5.063, 14.079], [2.935, 4.119, 13.047], [7.782, 3.948, 10.374], [7.565, 9.698, 12.607], [8.794, 4.304, 13.227], [2.096, 7.242, 5.414], [6.136, 8.044, 7.935], [7.091, 1.838, 5.681], [5.427, 0.865, 13.895], [9.135, 4.276, 7.03], [0.604, 6.722, 5.901], [6.324, 7.329, 6.471], [3.176, 3.6, 8.665], [1.708, 3.174, 12.571], [0.766, 1.942, 14.723], [6.336, 4.174, 11.124], [7.843, 4.937, 9.048], [9.776, 2.42, 5.535], [7.593, 8.204, 10.312], [1.641, 8.302, 9.327], [1.421, 3.504, 6.7], [3.222, 7.095, 7.736], [7.691, 2.385, 9.97], [3.409, 7.758, 6.258], [8.639, 8.682, 7.866], [7.018, 6.544, 13.335], [4.869, 7.239, 5.75], [3.557, 8.88, 11.149], [10.0, 7.893, 5.636], [8.78, 8.806, 6.217], [1.56, 10.5, 10.42], [7.026, 10.352, 9.073], [8.858, 4.279, 11.552], [3.992, 1.522, 14.205], [8.631, 2.8, 13.779], [3.7, 4.485, 11.474], [5.224, 0.85, 7.089], [3.758, 9.966, 8.775], [0.214, 0.877, 12.404], [4.694, 5.657, 9.717], [0.204, 5.249, 5.28], [0.657, 6.54, 7.518], [2.698, 9.416, 9.927], [5.748, 2.313, 6.568], [9.457, 0.53, 10.098], [3.288, 5.836, 17.046], [6.232, 2.483, 21.043], [7.913, 2.457, 24.714], [8.243, 5.362, 17.236], [7.622, 5.479, 19.081], [4.976, 4.022, 20.574], [5.027, 7.879, 20.498], [3.922, 1.447, 18.701], [3.628, 2.44, 20.965], [2.663, 5.962, 24.708], [9.977, 7.554, 20.571], [10.355, 2.46, 24.657], [0.99, 9.364, 21.078], [7.915, 5.956, 24.709], [2.656, 9.461, 24.712], [10.309, 7.713, 22.7], [9.06, 7.709, 24.287], [0.238, 8.917, 15.676], [6.473, 9.457, 23.187], [0.689, 2.431, 20.944], [9.06, 0.706, 24.289], [0.783, 7.7, 19.025], [7.586, 4.204, 22.898], [5.862, 8.316, 18.755], [8.457, 7.535, 18.946], [3.807, 0.708, 24.287], [5.059, 0.707, 22.702], [7.588, 0.705, 22.901], [2.247, 2.528, 19.362], [5.06, 7.706, 22.7], [3.807, 7.71, 24.284], [3.809, 4.209, 24.289], [10.274, 0.495, 20.601], [6.321, 9.482, 21.029], [1.992, 2.761, 17.341], [1.223, 5.962, 23.181], [7.594, 9.478, 19.208], [5.942, 5.943, 20.728], [6.473, 5.956, 23.186], [7.587, 7.708, 22.899], [5.059, 4.207, 22.704], [10.31, 0.708, 22.701], [9.07, 2.008, 16.828], [10.356, 5.961, 24.654], [2.016, 5.926, 18.582], [6.343, 0.658, 18.976], [3.409, 4.347, 19.285], [2.337, 7.712, 22.893], [2.338, 0.711, 22.896], [3.826, 9.647, 20.516], [6.472, 2.454, 23.187], [7.628, 2.193, 18.248], [1.22, 9.462, 23.182], [8.839, 5.838, 20.737], [4.962, 0.874, 20.51], [10.351, 9.462, 24.656], [1.224, 2.46, 23.184], [2.662, 2.461, 24.713], [6.393, 1.987, 16.599], [8.842, 0.85, 19.268], [0.908, 5.95, 21.03], [0.848, 4.261, 19.005], [5.098, 9.457, 24.655], [9.06, 4.206, 24.284], [5.104, 2.457, 24.661], [5.106, 5.961, 24.66], [7.908, 9.457, 24.72], [2.338, 4.21, 22.898], [3.272, 7.262, 19.674], [10.194, 4.303, 20.63], [10.31, 4.206, 22.699], [2.242, 9.088, 19.434], [2.704, 5.453, 13.827], [9.018, 9.34, 20.719], [4.036, 8.862, 14.969], [1.146, 0.45, 16.588], [5.062, 9.109, 12.902], [2.74, 9.293, 17.512], [8.638, 3.691, 19.401], [8.877, 7.591, 16.34], [1.257, 0.559, 19.16], [4.334, 3.529, 16.896], [7.734, 9.621, 17.094], [7.869, 0.995, 14.821], [6.127, 3.987, 18.771], [2.266, 7.32, 15.387], [0.698, 6.151, 16.928], [7.351, 5.018, 13.66], [10.379, 3.997, 16.226], [5.005, 10.014, 16.939], [3.994, 3.167, 13.896], [2.77, 0.907, 13.287]]}, "structure_after_r2SCAN": {"cell_angstrom": [10.5, 10.5, 30.0], "elements": "Si Si O O O O Si Si O Si Si Si O O Si O O O O O Si Si Si O Si Si O O Si Si O Si O O O O O Si Si O O O O O O O O O O O Si O Si O O O Si O O O Si O O O O O O O O Si Si O O O O O Hf Hf Hf O O O Hf O O O O O Hf O Hf O Hf O O O O Hf O O Hf O Hf Hf Hf O O Hf Hf O Hf O O O O O Hf O O O O O Hf Hf Hf O Hf O Hf O O O O O O Hf O O O O O Hf O Hf O O O Ac Ac O O Ac O Ac O Ac O Ac O O Ac Ac O O", "tags": "11101110100010000010101010011111000100001110011001001010010111100110010111211111121212222121212112221222111211222212111221212112221111222222112111111111111111111111", "positions_angstrom": [[1.259, 1.69, 13.014], [8.206, 0.984, 9.244], [2.007, 5.732, 9.653], [2.651, 1.291, 7.276], [5.64, 6.388, 12.142], [9.982, 8.874, 11.451], [5.262, 5.236, 11.098], [8.625, 1.405, 6.167], [8.262, 7.049, 12.412], [2.862, 2.906, 7.207], [1.826, 6.92, 8.56], [10.411, 3.842, 6.117], [3.536, 1.124, 15.476], [6.499, 3.457, 7.44], [7.624, 4.631, 7.484], [4.256, 3.054, 6.285], [7.015, 5.874, 6.66], [8.949, 10.359, 5.744], [6.595, 7.441, 14.403], [7.37, 8.236, 5.619], [0.07, 10.336, 11.011], [3.783, 0.12, 7.314], [3.308, 4.815, 9.685], [3.461, 9.398, 6.283], [8.398, 8.502, 11.686], [7.291, 8.768, 8.825], [8.755, 1.414, 7.81], [9.823, 5.112, 14.036], [2.879, 4.01, 12.83], [7.801, 3.913, 10.36], [7.604, 9.623, 12.506], [8.752, 4.258, 13.205], [2.096, 7.242, 5.414], [6.136, 8.044, 7.935], [7.091, 1.838, 5.681], [5.344, 0.761, 13.585], [9.135, 4.276, 7.03], [0.604, 6.722, 5.901], [6.324, 7.329, 6.471], [3.176, 3.6, 8.665], [1.662, 3.104, 12.259], [0.803, 1.969, 14.506], [6.318, 4.078, 11.022], [7.843, 4.937, 9.048], [9.776, 2.42, 5.535], [7.601, 8.142, 10.264], [1.551, 8.356, 9.172], [1.421, 3.504, 6.7], [3.222, 7.095, 7.736], [7.753, 2.346, 9.965], [3.409, 7.758, 6.258], [8.639, 8.682, 7.866], [6.983, 6.457, 13.234], [4.869, 7.239, 5.75], [3.464, 8.633, 10.997], [10.0, 7.893, 5.636], [8.78, 8.806, 6.217], [1.567, 10.463, 10.398], [7.026, 10.352, 9.073], [8.862, 4.236, 11.528], [3.911, 1.383, 13.944], [8.641, 2.773, 13.799], [3.726, 4.396, 11.321], [5.224, 0.85, 7.089], [3.758, 9.966, 8.775], [0.1, 0.836, 12.285], [4.711, 5.652, 9.622], [0.204, 5.249, 5.28], [0.657, 6.54, 7.518], [2.656, 9.363, 9.865], [5.748, 2.313, 6.568], [9.476, 0.382, 9.984], [3.095, 5.564, 16.799], [6.003, 2.134, 20.779], [7.666, 2.107, 24.435], [8.016, 5.071, 17.002], [7.4, 5.176, 18.829], [4.76, 3.689, 20.299], [4.786, 7.543, 20.214], [3.663, 1.053, 18.457], [3.406, 2.109, 20.699], [2.416, 5.612, 24.429], [9.759, 7.227, 20.292], [10.107, 2.11, 24.378], [0.786, 9.044, 20.814], [7.668, 5.606, 24.43], [2.409, 9.111, 24.432], [10.061, 7.362, 22.421], [8.812, 7.359, 24.008], [0.062, 8.747, 15.354], [6.225, 9.107, 22.908], [0.479, 2.097, 20.682], [8.813, 0.356, 24.01], [0.561, 7.412, 18.774], [7.338, 3.854, 22.618], [5.65, 7.96, 18.507], [8.237, 7.217, 18.721], [3.559, 0.358, 24.008], [4.811, 0.357, 22.423], [7.341, 0.354, 22.622], [2.043, 2.206, 19.096], [4.812, 7.356, 22.421], [3.559, 7.36, 24.005], [3.562, 3.859, 24.01], [10.065, 0.163, 20.32], [6.092, 9.133, 20.777], [1.839, 2.506, 17.108], [0.976, 5.612, 22.902], [7.375, 9.157, 18.976], [5.717, 5.607, 20.502], [6.226, 5.606, 22.907], [7.34, 7.358, 22.62], [4.811, 3.857, 22.425], [10.063, 0.358, 22.422], [8.919, 1.666, 16.668], [10.108, 5.611, 24.375], [1.815, 5.634, 18.309], [6.102, 0.327, 18.732], [3.196, 4.03, 19.036], [2.089, 7.362, 22.614], [2.091, 0.361, 22.616], [3.595, 9.304, 20.26], [6.225, 2.104, 22.908], [7.424, 1.858, 18.024], [0.973, 9.111, 22.903], [8.634, 5.504, 20.471], [4.715, 0.528, 20.224], [10.104, 9.111, 24.377], [0.976, 2.11, 22.905], [2.414, 2.111, 24.434], [6.228, 1.699, 16.377], [8.57, 0.539, 19.107], [0.688, 5.61, 20.777], [0.622, 3.964, 18.732], [4.85, 9.107, 24.375], [8.813, 3.855, 24.005], [4.856, 2.107, 24.382], [4.858, 5.611, 24.381], [7.661, 9.107, 24.44], [2.09, 3.86, 22.618], [3.037, 6.947, 19.416], [9.973, 3.966, 20.342], [10.062, 3.856, 22.42], [2.022, 8.787, 19.129], [2.66, 5.378, 13.521], [8.819, 9.007, 20.469], [3.817, 8.734, 14.646], [1.103, 0.234, 16.242], [5.024, 8.971, 12.709], [2.55, 8.938, 17.226], [8.421, 3.377, 19.128], [8.768, 7.331, 16.136], [1.004, 0.234, 18.847], [4.174, 3.324, 16.655], [7.542, 9.361, 16.913], [7.772, 0.799, 14.622], [5.908, 3.672, 18.536], [2.035, 7.132, 15.12], [0.503, 5.926, 16.716], [7.258, 4.919, 13.542], [10.163, 3.724, 16.099], [4.86, 9.748, 16.672], [3.906, 3.044, 13.686], [2.684, 0.827, 12.996]]}, "run_times": ["melt and quench of 2 cells with the learned potential PET-MAD, 64 runs (164 atoms): 2,915 to 5,634 s each on 4 vCPUs (AMD EPYC, Intel Xeon).", "r²SCAN relaxation, 128 runs (164 atoms): 361 to 2,056 s each on 16 vCPUs (AMD EPYC, Intel Xeon).", "HSE06 single point, 4 runs (164 atoms): 862 to 1,192 s each on 16 vCPUs (AMD EPYC)."]}